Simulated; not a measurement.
{"formula": "Ti4VGe3", "space_group": "I4/mcm", "property": "relaxed structure and formation energy", "method": {"name": "r²SCAN", "program": "dft", "known_error": "On magnetic metals in our tests, it missed measured formation enthalpies by 0.08 eV per atom and volumes by 2% on average. Its competing phases and elements may have used any of our builds. Put on one zero, their energies agreed within 0.13 meV per atom in nine of ten, but about one magnetic run in fifty ended in another state."}, "notes": ["A learned potential took the relaxation's first steps, and DFT finished it. No distortion of lower symmetry was looked for, except any that an order of spins or orbitals brings, so the crystal may be unstable against one.", "The hull is built from a list of measured and predicted phases of these elements, in the same method. Most of those were relaxed by a learned potential and then loosely by DFT, which in a few left the potential's cell as it was.", "In our tests the cohesive energies of 22 transition metals missed by 0.4 eV per atom on average, and a compound carries its elements' errors in proportion.", "The states at the Fermi level are averaged over about 0.1 eV.", "A label such as Ge1 counts that element's sites, in the structure's order.", "The formation energy is relative to ω-Ti (lower in r²SCAN than its usual form), bcc V and diamond Ge.", "Our list of phases has no other structure of this formula, so none was compared."], "caution": "Some of these results are doubtful; see the notes after them.", "values": {"formation_energy_eV_per_atom": -0.695, "energy_above_hull_meV_per_atom": 20, "cohesive_energy_eV_per_atom": 5.08, "band_gap_eV": 0.0, "states_at_fermi_level_per_eV_per_atom": 0.54, "unenhanced_sommerfeld_coefficient_mJ_per_K2_per_mol_of_atoms": 1.28, "density_g_per_cm3": 6.2, "volume_Å3_per_atom": 15.41, "magnetic_order": "antiferromagnetic", "kind_of_order_is_decided_in_this_method": true, "net_moment_μB_per_formula_unit": 0.0, "dimensions_of_bonding": 3, "is_polar": false, "nearest_neighbours_Å": {"Ge–Ge": 2.51, "V–V": 2.51, "V–Ge": 2.55, "Ti–Ge": 2.65}, "neighbours": {"Ti": "6 Ge at 2.65 to 2.88 Å, 7 Ti at 2.77 to 3.31 Å and 2 V at 3.13 Å", "V": "2 V at 2.51 Å, 4 Ge at 2.55 Å and 8 Ti at 3.13 Å", "Ge1": "2 Ge at 2.51 Å and 8 Ti at 2.66 Å", "Ge2": "2 V at 2.55 Å and 8 Ti (2 at 2.65, 2 at 2.67 and 4 at 2.88 Å)"}, "lowest_mixture_of_other_formulas": [{"formula": "Ti5Ge3", "space_group": "P6_3/mcm", "share_of_atoms": 0.5, "formation_energy_eV_per_atom": -0.75, "structure_is_from": "the Materials Project"}, {"formula": "Ti3V2Ge3", "space_group": "P6_3/mcm", "share_of_atoms": 0.5, "formation_energy_eV_per_atom": -0.681, "structure_is_from": "Alexandria"}], "energy_above_that_mixture_meV_per_atom": 20}, "structure": {"cell": {"a": 9.916, "c": 5.014}, "sites": [["Ti", "16k", 0.0802, 0.222, 0], ["V", "4b", 0, 0.5, 0.25], ["Ge", "4a", 0, 0, 0.25], ["Ge", "8h", 0.1584, 0.6584, 0]], "relaxed_in": "r²SCAN", "before_relaxation": {"source": "a calculated one from the Alexandria database", "space_group": "I4/mcm", "cell": {"a": 9.956, "c": 5.019}, "sites": [["Ti", "16k", 0.0796, 0.2225, 0], ["V", "4b", 0, 0.5, 0.25], ["Ge", "4a", 0, 0, 0.25], ["Ge", "8h", 0.1584, 0.6584, 0]]}}, "notes_on_the_results": {"notes": ["The relaxed crystal is itself among the listed phases, one from Alexandria.", "Only some starts reach its moments, and DFT often gives such a metal moments that the real one lacks, so this one's may not be real."]}, "run_times": {"relaxation_and_ground_state": ["The learned potential PET-OMat, first guess at the structure, which DFT may not use (16 atoms): 8 s on 4 vCPUs (AMD EPYC).", "r²SCAN single point, 3 runs (16 atoms): from 11 s (192 k-points, light settings) to 30 s (45 k-points, spin-polarised) on 4 vCPUs, summing to 61 s.", "r²SCAN single point (32 atoms, 96 k-points, spin-polarised, light settings): 69 s on 16 vCPUs (AMD EPYC).", "r²SCAN relaxation (16 atoms, 160 k-points, 4 steps): 7 s on 16 vCPUs (AMD EPYC).", "r²SCAN single point, 6 runs (16 atoms): from 14 s (180 k-points, light settings) to 53 s (180 k-points, spin-polarised, light settings) on 4 vCPUs (AMD EPYC), summing to 3.0 min.", "r²SCAN single point, 5 runs (32 atoms, spin-polarised): from 25 s (90 k-points, light settings) to 58 s (180 k-points) on 16 vCPUs (AMD EPYC), summing to 3.3 min.", "r²SCAN relaxation, 2 runs (5 steps): 13 s (16 atoms, 160 k-points) and 48 s (32 atoms, 80 k-points, spin-polarised) on 16 vCPUs (AMD EPYC).", "r²SCAN single point with band energies (32 atoms, 180 k-points, bands at 72 k-points, spin-polarised): 1.9 min on 16 vCPUs (AMD EPYC).", "Together these used 2.3 vCPU-hours."]}}